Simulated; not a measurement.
{"formula": "HgBeSe2", "space_group": "Pna2_1", "property": "point defect", "of": {"defect": "interstitial Be"}, "method": {"name": "HSE06 supercell at one k-point, with the atoms held where r²SCAN left them after a search in PBEsol, and corrected for its size", "program": "VASP 6.6.1, with our DFT code for the band gap and the permittivities, and pydefect 0.10.1 for the correction"}, "notes": ["Charges from +2 to 0 were calculated, in a supercell of 48 atoms whose images lie 9.5 Å apart. There, at one mean-value k-point, away from Γ, VASP relaxed seven defect structures with PBEsol, and then, with r²SCAN, the best at each charge that the defect held. A relaxation stops, often at its first step in the second functional, once it is predicted to gain under 4 meV more in the first or 8 meV in the second, and that gain is counted. One that runs out of steps may have up to 50 meV left. The size correction (after Kumagai and Oba) uses a static permittivity of 13.3 to 14.6 by axis.", "Each charge's spin was chosen at a k-point that splits degenerate levels, and in PBEsol unless another came close there, so a higher one may be the true one. Only its likeliest places were calculated, so a lower one may have been missed. Only the nearest neighbours are listed, so longer bonds may be left out.", "The remaining notes are on the crystal's structure and ground state.", "The gap in r²SCAN is typically 20 to 30% too narrow, by our tests.", "With spin–orbit coupling a gap in r²SCAN is usually too narrow, so it needn't be nearer the real one than the gap without."], "caution": "Some of these results are doubtful; see the notes after them.", "values": {"host_band_gap_eV": 1.92, "stable_charges": [2, 1, 0], "further_charges_may_be_stable": true, "transition_levels": [{"charges": "+2/+1", "above_valence_band_eV": 1.57, "below_conduction_band_eV": 0.34}, {"charges": "+1/0", "above_valence_band_eV": 1.63, "below_conduction_band_eV": 0.28}]}, "structure": {"cell": {"a": 6.797, "b": 8.027, "c": 6.567}, "sites": [["Hg", "4a", 0.0879, 0.1249, 0], ["Be", "4a", 0.0712, 0.6256, 0.0068], ["Se", "4a", 0.0536, 0.5962, 0.6653], ["Se", "4a", 0.1103, 0.1527, 0.5978]], "relaxed_in": "r²SCAN", "starting_structure": "a calculated one from the Alexandria database"}, "ground_state": {"method": "r²SCAN", "program": "our DFT code", "energy_above_hull_meV_per_atom": 30, "magnetic_order": "none"}, "notes_on_the_results": {"notes": ["VASP then ran HSE06 on four of the defect's structures and on the perfect cell, with the atoms held. Those are the states that were stable in r²SCAN or might become so, and the hybrid hasn't tested any other charge. The valence-band top is the perfect cell's highest level, moved by r²SCAN's step from its k-point to the true top, and the gap of 1.9 eV is HSE06's by our DFT code. These values leave out spin–orbit coupling, which narrows the ground state's gap by 0.10 eV.", "As the Fermi level rises through the gap, the defect's charge goes from +2 to +1, then 0. (+2/+1) lies 1.57 eV above the valence-band top and 0.34 eV below the conduction-band bottom. (+1/0) lies 1.63 eV above the valence-band top and 0.28 eV below the conduction-band bottom. No negative state was found to be stable in the gap.", "Counting from the valence-band top, the study from r²SCAN's energies, in the same gap, has (+2/+1) at 1.29 eV; (+1/0) unsettled at 1.70 eV. That study's energy at a charge of +1 isn't plain r²SCAN's, whose self-interaction tends to spread a carrier. The trapped electron's energy is taken from its orbital, as calculated in the same structure without that carrier. Not all of that study's levels are settled.", "At a charge of +2, it has 3 Se at 2.16 Å and 1 Be at 2.55 Å. At a charge of +1, with one unpaired electron and 63% of the atoms' spin on one Hg and two Se, it has 3 Se at 2.23 Å, 1 Hg at 2.35 Å and 1 Be at 2.71 Å. At a charge of 0, it has 1 Hg at 2.23 Å and 3 Se at 2.29 Å.", "With self-interaction taken out, the study in r²SCAN traps an electron 0.63 eV from the conduction-band bottom, at a charge of +1. Methods can differ by half an eV or more on such a carrier, even on one structure.", "No run was made at a negative charge, since the search stops where PBEsol shows no level of the defect's own for more electrons, so such a state isn't ruled out.", "The charge +1 is stable by only 0.03 eV, which is within this method's error, so it may not be stable at all."], "on_the_method": {"known_error": "This sort of defect wasn't checked systematically, but donors' levels deeper than 0.1 eV were 0.3 eV from measured ones on average, and anion vacancies' 0.5 eV."}}, "run_times": {"this_property": ["Our DFT code, r²SCAN single point (16 atoms, 36 k-points): 16 s on 4 vCPUs (AMD EPYC).", "Our DFT code, HSE06 single point (16 atoms, 54 k-points): 5.3 min on 16 vCPUs (Intel Xeon).", "Our DFT code, r²SCAN single point with band energies (16 atoms, 54 k-points, bands at 4 k-points): 27 s on 4 vCPUs (AMD EPYC).", "Our DFT code, r²SCAN DFPT Γ-point phonons, permittivity and Born charges with their ground state (16 atoms, 72 k-points, further k-points of its own for the field's response): 3.0 min on 16 vCPUs (AMD EPYC).", "pydefect, finite-size charge corrections, 14 runs: 2 to 4 s each on 4 vCPUs (AMD EPYC), summing to 44 s.", "Its runs, timed or not, include those on the perfect crystal, and the semilocal search for the defect's structures."]}}